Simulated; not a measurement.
{"formula": "Li3Pt3O8", "space_group": "R-3m", "property": "band gap", "method": {"name": "HSE06, without phonons or spin–orbit coupling", "program": "dft", "known_error": "In our tests HSE06 and r²SCAN disagreed on which magnets are half-metals, as on Co₂MnSi and Co₂FeSi, and we have no test of one spin's gap against measurement."}, "notes": ["HSE06 exaggerates a metal's splitting of the spins, and can make a half-metal of one that really has no such gap, or no moments.", "The calculation keeps the crystal's symmetry, so it could miss a gap that needs orbitals or charges to order, or atoms to pair.", "Spin–orbit coupling, which is left out, can open a gap in a partly filled 4d or 5d shell.", "The remaining notes are on the crystal's structure and ground state.", "The ground state's two gaps alone don't show whether spin–orbit coupling has inverted the bands.", "Without a U, r²SCAN can turn an insulating oxide or halide with moments into a metal.", "r²SCAN can give a metal moments that are too large, or that the real one lacks, and can choose the wrong order."], "caution": "The crystal's structure or ground state is in some doubt; see the notes after the results.", "structure": {"cell": {"a": 6.114, "c": 14.11}, "sites": [["Li", "3a", 0, 0, 0], ["Li", "6c", 0, 0, 0.3883], ["Pt", "9d", 0.5, 0, 0.5], ["O", "6c", 0, 0, 0.2379], ["O", "18h", 0.1533, 0.8467, 0.0921]], "relaxed_in": "r²SCAN", "starting_structure": "a calculated one from the Alexandria database"}, "values": {"band_gap_eV": 0.0, "sizes_of_the_largest_moments_within_atomic_spheres_μB": {"Pt": 0.13}}, "ground_state": {"method": "r²SCAN", "program": "dft", "energy_above_hull_meV_per_atom": 0, "band_gap_eV": 0.0, "band_gap_with_spin_orbit_eV": 0.05, "magnetic_order": "ferromagnetic", "kind_of_order_is_decided_in_this_method": false}, "notes_on_the_results": {"notes": ["The bands touch, cross or nearly do, so any gap is under 0.05 eV.", "The band edges aren't followed once the gap has closed, so how far the bands overlap or have crossed is unknown.", "It is a half-metal in HSE06: the majority spin has a gap of 3.08 eV, with the Fermi level about 0.6 eV above the gap's lower edge.", "In r²SCAN it is a half-metal too.", "The remaining notes are on the crystal's structure and ground state.", "The magnetic order is undecided, since a rougher run with opposed spins, which are slight within the atomic spheres, ended near or below parallel spins and wasn't followed up."]}, "run_times": {"this_property": ["HSE06 single point with band energies, 2 runs (14 atoms, 98 k-points, spin-polarised): 55 s (bands at 1 k-point) and 65 s (bands at 8 k-points) on 16 vCPUs (Intel Xeon).", "PBEsol+U single point (14 atoms, 16 k-points, spin-polarised): 7 s on 4 vCPUs (Intel Xeon).", "HSE06 single point (14 atoms, 98 k-points, spin-polarised): 25 s on 16 vCPUs (Intel Xeon).", "Together these used 39 vCPU-minutes."]}}